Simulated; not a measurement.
{"formula": "Al7Te10", "space_group": "R32", "property": "effective masses", "method": {"name": "r²SCAN+rVV10 without spin–orbit coupling or phonons, as the bare bands' conductivity masses, averaged over each edge's carriers at 300 K", "program": "The DFT code and BoltzTraP2 26.3.1", "known_error": "We have no test on bands as narrow as its holes', whose masses depend strongly on the functional, and whose real carriers often hop as small polarons, while in our tests the electrons' masses of 12 semiconductors were 8% off HSE06's."}, "notes": ["A carrier's mass is the harmonic mean over directions.", "The distance to the next band is the least at one k-point, among the states within 0.1 eV of the edge.", "Spin–orbit coupling on its heavy atoms can change the masses markedly.", "Coordinates of k are in the reciprocal axes of the conventional cell.", "The remaining notes are on the crystal's structure and ground state.", "The gap in r²SCAN+rVV10 is typically 20 to 30% too narrow, by our tests."], "values": {"electron_mass_mₑ": 0.96, "electron_masses_by_direction_mₑ": {"in the ab plane": 2.3, "along c": 0.44}, "electron_density_of_states_mass_mₑ": 2.4, "effective_density_of_conduction_states_at_300_K_per_cm3": 9.1e+19, "conduction_bottom_at": "near k = (0, 0.04, 0.76)", "distance_to_the_next_conduction_band_eV": 0.04, "hole_mass_mₑ": 4.0, "hole_masses_by_direction_mₑ": {"in the ab plane": 7.5, "along c": 2.1}, "hole_density_of_states_mass_mₑ": 7.4, "effective_density_of_valence_states_at_300_K_per_cm3": 5.1e+20, "valence_top_at": "near k = (0.26, 0.26, 0)", "distance_to_the_next_valence_band_eV": 0.02}, "structure": {"cell": {"a": 14.497, "c": 18.019}, "sites": [["Al", "6c", 0, 0, 0.0717], ["Al", "18f", 0.0048, 0.5905, 0.7487], ["Al", "18f", 0.0783, 0.8847, 0.2698], ["Te", "6c", 0, 0, 0.3294], ["Te", "9d", 0.4152, 0, 0], ["Te", "9e", 0.8255, 0, 0.5], ["Te", "18f", 0.0319, 0.5647, 0.3938], ["Te", "18f", 0.0574, 0.1919, 0.1289]], "relaxed_in": "r²SCAN+rVV10", "starting_structure": "a calculated one from the Materials Project"}, "ground_state": {"method": "r²SCAN+rVV10", "program": "dft", "energy_above_hull_meV_per_atom": 0, "magnetic_order": "none"}, "run_times": {"this_property": ["r²SCAN+rVV10 single point with band energies, 7 runs (34 atoms, 3×3×3 k-mesh): from 17 s (bands at 2 k-points) to 4.1 min (bands at 320 k-points) on 16 vCPUs (AMD EPYC), summing to 18 min.", "BoltzTraP2, band interpolation and Boltzmann transport (34 atoms, 7 bands, 567 irreducible k-points): 6 s on 4 vCPUs (AMD EPYC).", "Together these used 4.7 vCPU-hours."]}}